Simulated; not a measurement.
{"subject": "a clean grain boundary", "material": "Al (fcc)", "boundary": "Σ89 (850)[001] symmetric tilt boundary", "method": "Plane-wave PAW DFT in our DFT code, at 0 K, without vibrations or spin–orbit coupling. The cell is a periodic bicrystal of 144 atoms, with two equivalent boundaries about 16 Å apart. r²SCAN relaxed its atoms (to 0.01 eV/Å, from a shaken start in place of the program's test for saddles) and its third vector, with the other two held at r²SCAN's bulk lattice. The boundary's energy is the bicrystal's excess over the perfect crystal, on the same k-points in the plane. The work of separation is the energy to part one boundary into two faces in the same repeat, so it has no plastic work and no larger reconstruction. The faces are as the cut leaves them, and may keep part of the boundary. r²SCAN relaxed the faces on a coarser mesh, and their energy is on the bicrystal's. The values in PBEsol and RPBE are single points on r²SCAN's structures, scaled evenly to each method's own bulk volume. The bicrystal's mesh has 102 k-points, a Gaussian smearing of 0.15 eV is extrapolated to none, and the smooth cutoff's middle is 450 eV in r²SCAN, 450 eV in PBEsol and 450 eV in RPBE. The search for lower electronic states was on for these energies.", "search": "Potentials only proposed the structures. 1,836 trials, many with annealing, varied the grains' slide and the boundary's number of atoms, in one coincidence cell alone. Most ran on the learned potential NEP89, and the learned potential PET-MAD ranked the best. The first two searches, which were independent, ended on the same energy. r²SCAN relaxed 4 candidates, and this is the lowest that ended soundly, or the simplest within 0.003 J/m² plus 0.7% of it. The cut is the weakest that the potential found among 104 flat and wavy ones, with the two weakest compared in r²SCAN.", "lab_check": "This sort missed its lab check, of clean boundaries in metals. The median of three of our higher-energy boundaries stood for a polycrystal. The energies were measured hot, and ours are at 0 K. Works of separation are unchecked.", "our_tests": "These are of samples from all our crystals. Of 62 boundaries searched again, about three times as long and from other seeds, 4 fell by 3 to 5% in energy and no other by over 1%. In 30, grains 1.7 times as thick changed the energy by 1.3% on average (at most 6.5%), and the excess volume by 0.03 Å (10% of its mean). Relaxing 13 again, with no symmetry and the program's own tolerances and test for saddles, left 12 within 0.5%, while one grain of the other transformed. On six, VASP's r²SCAN was within 3% of our DFT code's in the work of separation, and in the energy within 4%, or 0.003 J/m² for a twin of 0.02.", "geometry": {"relation": "The upper grain is the lower one turned by 180° about the boundary's normal.", "disorientation_deg": 26.0, "lower_grain's_directions": {"x": "[001]", "y": "[5-80]"}, "r²SCAN_lattice_constants_A": [3.995, 3.995, 3.995], "in_series": ["symmetric tilt about [001], at 64.0° (the tilt angle, which is 0° on (100))"]}, "boundary_energy_J_m2": {"r²SCAN": 0.632, "PBEsol": 0.541, "RPBE": 0.478}, "work_of_separation_J_m2": {"r²SCAN": 1.7, "PBEsol": 1.86, "RPBE": 1.41}, "agreement": "The methods agree on the sign of the boundary's energy, and span 24% of r²SCAN's value. The methods agree on the sign of the work of separation, and span 26% of r²SCAN's value.", "r²SCAN_plain_faces": {"about": "r²SCAN relaxed the perfect crystal's slab, 14 Å thick or more and in its smallest repeat, at the flat cut on this plane that the potential found weakest. Where the grains' planes differ, it's the mean of their two slabs. The work to those faces is the work of that cleaving less the boundary's energy.", "work_of_cleaving_the_perfect_crystal_J_m2": 2.32, "work_of_separation_to_those_faces_J_m2": 1.69}, "r²SCAN_form": {"about": "A bond joins atoms within 3.41 Å. An atom is disturbed if its nearest shells, of twelve or more atoms, lie, as a root mean square, over a tenth of the shortest bond from their places in either grain. A hole's radius is the distance from its middle to the nearest nucleus. Counts are for one boundary.", "excess_volume_A3_per_A2": 0.43, "repeat_in_coincidence_cells": 1, "repeat's_area_A2": 75.3, "the_boundary's_plane_is": "no mirror or glide plane", "disturbed_atoms_per_nm2": 26.6, "net_bonds_missing_per_nm2": 12.0, "bonds_cut_in_separation_per_nm2": 43.8, "shortest_distances_A": {"bicrystal": {"Al–Al": 2.51}, "bulk": {"Al–Al": 2.82}}, "roomiest_hole's_radius_A": {"bicrystal": 2.29, "bulk": 2.0}}, "r²SCAN_sites": {"about": "The 12 most disturbed of the boundary's unlike sites, and then the bulk's.", "columns": ["element", "height_over_the_boundary_A", "in_each_repeat", "bonds", "shortest_bond_A", "mean_bond_A", "voronoi_volume_A3"], "rows": [["Al", -0.43, 1, 13, 2.85, 3.04, 19.6], ["Al", -0.36, 1, 10, 2.56, 2.78, 16.2], ["Al", 0.82, 1, 10, 2.57, 2.79, 16.5], ["Al", -0.42, 1, 13, 2.87, 3.0, 18.9], ["Al", 0.84, 1, 10, 2.51, 2.75, 15.9], ["Al", 0.9, 1, 13, 2.8, 3.02, 19.2], ["Al", -1.67, 1, 10, 2.51, 2.75, 16.2], ["Al", -1.74, 1, 10, 2.57, 2.77, 16.5], ["Al", 2.18, 1, 10, 2.56, 2.76, 16.4], ["Al", -0.44, 1, 11, 2.75, 2.82, 16.7], ["Al", -0.51, 1, 11, 2.76, 2.84, 17.2], ["Al", 0.98, 1, 11, 2.73, 2.83, 16.9], ["Al", "bulk", null, 12, 2.82, 2.82, 15.9]]}, "r²SCAN_other_forms": [{"repeat_in_coincidence_cells": 1, "boundary_energy_J_m2": 0.656, "excess_volume_A3_per_A2": 0.43}, {"repeat_in_coincidence_cells": 1, "boundary_energy_J_m2": 0.661, "excess_volume_A3_per_A2": 0.44}], "r²SCAN_structure": {"about": "The relaxed bicrystal, in Cartesian Å. One boundary lies at z = 15.67, and the other at about 0.", "cell": [[3.995, 0.0, 0.0], [-1.997, 18.843, 0.0], [0.0, 0.0, 31.338]], "atoms": ["Al 0.00 8.91 0.82", "Al 2.00 1.62 0.84", "Al 0.00 11.91 0.90", "Al 2.00 16.09 0.98", "Al 2.00 4.49 0.99", "Al 2.00 18.76 1.56", "Al 2.00 7.16 1.59", "Al 0.00 14.40 2.18", "Al 0.00 2.77 2.29", "Al 2.00 10.04 2.30", "Al 0.00 17.15 2.65", "Al 0.00 5.52 2.70", "Al 2.00 12.69 2.96", "Al 2.00 1.03 3.39", "Al 0.00 8.26 3.42", "Al 2.00 15.45 3.75", "Al 2.00 3.85 3.87", "Al 0.00 11.02 4.02", "Al 2.00 18.20 4.36", "Al 2.00 6.58 4.43", "Al 0.00 13.73 4.80", "Al 0.00 2.13 5.00", "Al 2.00 9.32 5.10", "Al 0.00 16.51 5.42", "Al 0.00 4.90 5.54", "Al 2.00 12.05 5.77", "Al 2.00 0.42 6.07", "Al 0.00 7.63 6.17", "Al 2.00 14.80 6.47", "Al 2.00 3.21 6.65", "Al 0.00 10.37 6.81", "Al 2.00 17.56 7.10", "Al 2.00 5.95 7.24", "Al 0.00 13.10 7.52", "Al 0.00 1.50 7.73", "Al 2.00 8.69 7.88", "Al 0.00 15.85 8.16", "Al 0.00 4.25 8.33", "Al 2.00 11.42 8.54", "Al 0.00 18.64 8.77", "Al 0.00 7.00 8.96", "Al 2.00 14.15 9.24", "Al 2.00 2.56 9.42", "Al 0.00 9.73 9.60", "Al 2.00 16.92 9.82", "Al 2.00 5.31 10.01", "Al 0.00 12.47 10.29", "Al 0.00 0.86 10.48", "Al 2.00 8.04 10.67", "Al 0.00 15.20 10.91", "Al 0.00 3.61 11.10", "Al 2.00 10.81 11.28", "Al 0.00 18.01 11.44", "Al 0.00 6.37 11.75", "Al 2.00 13.51 12.04", "Al 2.00 1.90 12.20", "Al 0.00 9.11 12.36", "Al 2.00 16.24 12.53", "Al 2.00 4.69 12.74", "Al 0.00 11.87 13.13", "Al 0.00 0.24 13.26", "Al 2.00 7.41 13.48", "Al 0.00 14.48 13.77", "Al 0.00 2.91 13.87", "Al 2.00 10.18 13.93", "Al 0.00 17.35 14.00", "Al 0.00 5.82 14.59", "Al 0.00 8.52 15.16", "Al 2.00 15.71 15.23", "Al 2.00 12.71 15.24", "Al 2.00 1.09 15.25", "Al 2.00 4.08 15.31", "Al 2.00 9.94 16.49", "Al 0.00 17.22 16.51", "Al 2.00 6.94 16.57", "Al 0.00 2.75 16.65", "Al 0.00 14.36 16.66", "Al 0.00 0.08 17.23", "Al 0.00 11.68 17.26", "Al 2.00 4.45 17.85", "Al 2.00 16.07 17.95", "Al 0.00 8.80 17.97", "Al 2.00 1.69 18.32", "Al 2.00 13.32 18.37", "Al 0.00 6.16 18.62", "Al 0.00 17.81 19.06", "Al 2.00 10.58 19.09", "Al 0.00 3.40 19.42", "Al 0.00 15.00 19.54", "Al 2.00 7.82 19.69", "Al 0.00 0.65 20.03", "Al 0.00 12.26 20.10", "Al 2.00 5.11 20.47", "Al 2.00 16.71 20.67", "Al 0.00 9.52 20.76", "Al 2.00 2.34 21.09", "Al 2.00 13.94 21.20", "Al 0.00 6.79 21.44", "Al 0.00 18.42 21.74", "Al 2.00 11.21 21.84", "Al 0.00 4.04 22.14", "Al 0.00 15.64 22.32", "Al 2.00 8.47 22.48", "Al 0.00 1.28 22.77", "Al 0.00 12.90 22.91", "Al 2.00 5.74 23.19", "Al 2.00 17.34 23.40", "Al 0.00 10.16 23.55", "Al 2.00 2.99 23.83", "Al 2.00 14.59 24.00", "Al 0.00 7.42 24.21", "Al 2.00 0.20 24.44", "Al 2.00 11.84 24.63", "Al 0.00 4.69 24.91", "Al 0.00 16.29 25.09", "Al 2.00 9.11 25.27", "Al 0.00 1.92 25.49", "Al 0.00 13.53 25.68", "Al 2.00 6.37 25.96", "Al 2.00 17.98 26.15", "Al 0.00 10.80 26.34", "Al 2.00 3.64 26.58", "Al 2.00 15.23 26.77", "Al 0.00 8.04 26.95", "Al 2.00 0.83 27.11", "Al 2.00 12.47 27.42", "Al 0.00 5.33 27.71", "Al 0.00 16.94 27.86", "Al 2.00 9.74 28.03", "Al 0.00 2.60 28.20", "Al 0.00 14.15 28.41", "Al 2.00 6.98 28.80", "Al 2.00 18.60 28.93", "Al 0.00 11.43 29.15", "Al 2.00 4.36 29.44", "Al 2.00 15.93 29.54", "Al 0.00 8.67 29.60", "Al 2.00 1.49 29.67", "Al 2.00 13.03 30.26", "Al 2.00 10.33 30.83", "Al 0.00 3.13 30.90", "Al 0.00 6.13 30.91", "Al 0.00 17.75 30.92", "Al 0.00 14.77 30.98"]}, "run_times": ["search for the boundary's low forms, on the learned potential NEP89 (in LAMMPS) and the learned potential PET-MAD, 2 runs: 513 to 514 s each on 16 vCPUs (AMD EPYC, Intel Xeon).", "r²SCAN relaxation of the bulk, in our DFT code (1 atoms): 8 s on 16 vCPUs (AMD EPYC).", "r²SCAN relaxation of one form of the boundary, with single points of it and of the perfect crystal, in our DFT code, 4 runs (140 to 146 atoms): 212 to 316 s each on 32 vCPUs (AMD EPYC 9755, Intel Xeon).", "r²SCAN single points of the bicrystal and the perfect crystal, in our DFT code, 3 runs (73 to 144 atoms): 297 to 506 s each on 32 vCPUs (AMD EPYC, Intel Xeon).", "search for the weakest cut, on the learned potential PET-MAD (144 atoms): 111 s on 16 vCPUs (AMD EPYC).", "r²SCAN relaxation and single point of the cleaved cell, in our DFT code, 2 runs (144 atoms): 389 to 626 s each on 32 vCPUs (Intel Xeon).", "PBEsol relaxation of the bulk, in our DFT code (1 atoms): 8 s on 16 vCPUs (AMD EPYC).", "PBEsol single points of the bicrystal and the perfect crystal, in our DFT code (144 atoms): 219 s on 32 vCPUs (AMD EPYC).", "PBEsol single point of the cleaved cell, in our DFT code (144 atoms): 260 s on 32 vCPUs (Intel Xeon).", "RPBE relaxation of the bulk, in our DFT code (1 atoms): 9 s on 16 vCPUs (AMD EPYC).", "RPBE single points of the bicrystal and the perfect crystal, in our DFT code (144 atoms): 245 s on 32 vCPUs (Intel Xeon).", "RPBE single point of the cleaved cell, in our DFT code (144 atoms): 467 s on 32 vCPUs (AMD EPYC 9755).", "search for the perfect crystal's weakest flat cut, on the learned potential PET-MAD (67 atoms): 38 s on 8 vCPUs (AMD EPYC).", "r²SCAN relaxation and single point of the cleaved cell, in our DFT code (67 atoms): 133 s on 16 vCPUs (AMD EPYC)."]}